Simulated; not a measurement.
{"property": "capture of carriers at a defect's level", "host": "SiGe, ordered as zinc blende (the real alloy is random)", "formula": "SiGe", "space_group": "F-43m", "defect": "Hg on a site of Si", "symbol": "Hg_Si", "level": "(-1/-2)", "series": ["Capture at the levels of Hg_Si in SiGe, ordered as zinc blende (the real alloy is random)", "Capture at the (-1/-2) level of Hg_Si in SiGe, ordered as zinc blende (the real alloy is random), alone and with a neighbouring defect", "Capture at the (-1/-2) level of defects on a site of Si in SiGe, ordered as zinc blende (the real alloy is random)", "Capture at the (-1/-2) level of Hg on a group-IV site, in several hosts"], "method": "Every value is calculated by DFT, and not measured, in our plane-wave PAW DFT code. Each is under its method's name: the screened hybrid HSE06; DD-r²SCAN, which is r²SCAN with a share of 1/ε∞ = 0.081 of unscreened exact exchange; the middle-range hybrid HISS; or plain r²SCAN, whose gap is too narrow. The cell has 216 sites, on r²SCAN's lattice, with a shifted 2×2×2 k-mesh and smooth cutoffs centred on 360 eV (HSE06 and HISS) and 390 eV (DD-r²SCAN and r²SCAN). The defect's runs and the band edges take large frozen cores for Ge. Each charge's start came from a search of many sites, shapes and spins in r²SCAN and HSE06. HSE06 relaxed those starts. To find two states that a downhill path joins, one charge's structure is then given the other charge and relaxed. Each method relaxed both states at those spins, and followed each along the line through the minima, with closed shells kept unpolarised. Lower electronic states were searched for at both minima's structures, and not at the other points. The points take a looser SCF tolerance than the default, which moved a test's energy by under 0.2 meV. Where the carrier leaves its orbital on the defect, the difference of the two curves is extended as a straight line. Levels have Kumagai and Oba's correction (Phys. Rev. B 89, 195205), and count from that method's own band edges. Cross-sections follow Alkauskas, Yan and Van de Walle (Phys. Rev. B 90, 075202), on each method's anharmonic curves. All take HSE06's electron–phonon coupling with the bands within 26 meV of the edge, uncorrected for the cell's charge, and a point charge's Sommerfeld factor at HSE06's harmonic mean mass. That analysis is by our own code. There is no spin–orbit coupling, dispersion term, vibrational entropy or narrowing of the gap by vibrations.", "lab_check": {"result": "This kind missed most of the marks that were set before it was compared with measurements. Only its levels passed. The figures are HSE06's, mostly for Si, Ge and GaN, and no gate oxide or silicon nitride was checked.", "levels": "Passed in HSE06 and DD-r²SCAN, and missed in the other two. 55 of 57 were found, and missed by 0.13 eV on average (10% of the gap), and by up to 0.67. DD-r²SCAN's missed by 0.13, HISS's by 0.18 and r²SCAN's by 0.28. Differences within a host missed by 0.14 eV, which is 90% of their mean size, though those over 0.2 eV had the right sign in 93% of pairs. The only three in oxides (Ga₂O₃ and ZnO) were all about 0.4 eV too shallow (34 to 71% of their depth). HSE06's gaps of GaN and AlN are 8% too narrow, and the other hybrids' 5 to 16% too wide. Oxides' gaps may be further off.", "relaxation_energies": "Missed. 20 were too large by 0.17 eV on average (53% of the measured mean), as an offset and not a factor, and the other hybrids' were larger still. In GaN about 0.07 eV of that comes from how the measured ones are defined. Changes within a host were good to 28%, and those over 0.1 eV had the right sign in 96% of pairs. Ten phonon energies were 37% too low, largely as they leave out the ions beyond the cell.", "light": "Missed. All 16 energies were too low, by 0.45 eV on average (17%; DD-r²SCAN's missed by 12% and HISS's by 11%) and by up to 1.3 in ZnO, though changes over 0.2 eV within a host all had the right sign. Ten widths in GaN were within 11% on average, but their order was unreliable.", "cross_sections": "Missed badly. 30 of 44 got a value. The 16 that release under three times their relaxation energy were off by a median factor of 10, and by up to 10⁵. The other 14 were off by a median factor of about 6,000, and by up to 10¹⁰ or more, nearly all too low, as were all 7 at attractive centres.", "barriers": "Missed. The cross-sections' own had a value for only 11, which missed by 0.02 eV on average, or as much as their size. Of the 16 classical barriers on the curves, 8 were under 0.1 eV, and the rest were 0.12 to 2.3 eV. So a high barrier or a small cross-section here doesn't show that the real capture is slow."}, "known_error": "A random sample, of 69 levels of 25 defects, was repeated in HSE06 in a cell about twice as large, at one k-point. In gaps over 2 eV the levels moved by 0.3% of the gap on average, the relaxation energies by 1.5% of their mean and the barriers by 5% of theirs. In narrower gaps those were 1.3%, 7% and 27%, the last mostly in a few cases. Cross-sections typically moved under twofold, but at worst by over 10⁵ (in Ge). By the later, fuller set of those repeats, about one in nine distances between the minima, and one in seven Huang–Rhys factors, moved by 10% or more. Searching 26 crossings in all coordinates changed their barriers by about 20% of their mean, and lowered 5 by over 0.1 eV. In a small cell, VASP's HSE06 repeated 172 sums of the two relaxation energies to 0.3% of their mean in the wider gaps, and to 0.5% in the narrower. In one more it ended in another electronic state, and was 55% higher. A barrier that rests on an extended curve is rough. Searching 47 defects again, with three times the random moves, found a state that was over 0.1 eV lower at 5 of their 154 stable charges (3%), all in oxides.", "definitions": "Q is the mass-weighted distance along the straight line from the higher charge's minimum (x = 0) to the lower's (x = 1). A charge's relaxation energy is its energy at the other's structure above its own minimum. Its phonon energy is from the cell's curvature along Q about that minimum, and its Huang–Rhys factor counts the phonons in its relaxation. A barrier on the curves is the least classical energy at which the two states meet, with the carrier at its band's edge. Tunnelling or a crossing off the line can make a real activation energy far lower, and a repulsive centre's field adds to it. Marcus's is (released − λ)²/4λ, for the mean relaxation energy λ, where the two are within twofold. A capture is inverted if it releases more than the final charge's relaxation energy. Light's energies are vertical ones, between the level and that band's edge. They're given where they lie in the gap and both charges keep the carrier on the defect, and don't show that it glows. A width is at half height, for a Gaussian. It takes one vibration along the line for all those in the cell, and so is narrower than they would give wherever soft and stiff ones both take part. A cross-section is for direct capture by many phonons alone, into one final structure, and is the coefficient over √(3kT/m), with the density-of-states mass. It leaves out capture through excited or hydrogen-like states, other vibrations, Auger capture and light, so a real one can be far larger. The carrier is taken to be in its band, though many oxides trap holes by themselves. A host's atom between the sites, with an empty site beside it, has sometimes just swung aside by about 1 Å, with its bonds whole. A small v is a vacancy.", "notes_with_values_in_HSE06_unless_they_name_another_method": ["Some of these results are doubtful; see the notes after them."], "band_gap_eV": {"HSE06": 1.09, "DD-r²SCAN": 1.1, "HISS": 1.35, "r²SCAN": 0.77}, "level_above_valence_band_eV": {"HSE06": 0.62, "DD-r²SCAN": 0.62, "HISS": 0.77, "r²SCAN": 0.49}, "distance_between_the_minima_u½Å": {"HSE06": 2.06, "DD-r²SCAN": 1.98, "HISS": 2.14, "r²SCAN": 1.19}, "longest_move_of_an_atom_Å": {"HSE06": 0.09, "DD-r²SCAN": 0.08, "HISS": 0.1, "r²SCAN": 0.04}, "states": [{"charge": -1, "net_spin_μB": 1, "structure_in_HSE06": "One Hg lies on a 4-fold site of Si, with 4 Ge at 2.51 to 2.64 Å.", "relaxation_energy_eV": {"HSE06": 0.1, "DD-r²SCAN": 0.09, "HISS": 0.15, "r²SCAN": 0.05}, "phonon_energy_meV": {"HSE06": 15, "DD-r²SCAN": 15, "HISS": 16, "r²SCAN": 17}, "Huang_Rhys_factor": {"HSE06": 6.6, "DD-r²SCAN": 5.7, "HISS": 9.3, "r²SCAN": 2.8}}, {"charge": -2, "net_spin_μB": 0, "structure_in_HSE06": "One Hg lies on a 4-fold site of Si, with 4 Ge at 2.51 Å.", "relaxation_energy_eV": {"HSE06": 0.14, "DD-r²SCAN": 0.13, "HISS": 0.17, "r²SCAN": 0.05}, "phonon_energy_meV": {"HSE06": 17, "DD-r²SCAN": 17, "HISS": 18, "r²SCAN": 18}, "Huang_Rhys_factor": {"HSE06": 8.1, "DD-r²SCAN": 7.5, "HISS": 9.1, "r²SCAN": 3.0}}], "electron_capture": {"reaction": "Hg_Si(-1) + e⁻ → Hg_Si(-2)", "centre": "repulsive", "energy_released_eV": {"HSE06": 0.47, "DD-r²SCAN": 0.47, "HISS": 0.58, "r²SCAN": 0.29}, "barrier_on_the_curves_eV": {"HSE06": 0.19, "DD-r²SCAN": 0.22, "HISS": 0.24, "r²SCAN": 0.16}, "Marcus's_barrier_eV": {"HSE06": 0.26, "DD-r²SCAN": 0.31, "HISS": 0.28, "r²SCAN": 0.28}, "emitted_light_eV": {"HSE06": 0.33, "DD-r²SCAN": 0.35, "HISS": 0.41, "r²SCAN": 0.23}, "its_width_at_0_K_eV": {"HSE06": 0.11, "DD-r²SCAN": 0.11, "HISS": 0.13, "r²SCAN": 0.08}, "absorbed_light_that_frees_the_carrier_eV": {"HSE06": 0.57, "DD-r²SCAN": 0.56, "HISS": 0.73, "r²SCAN": 0.33}, "doubts_on_the_cross_section": "In HSE06 the capture releases over three times its relaxation energy, where one vibration gives far too little, and other routes usually take over.", "direct_multiphonon_cross_section_at_300_K_cm²": {"HSE06": 6.9e-21, "DD-r²SCAN": 3.2e-21, "HISS": 1.4e-21, "r²SCAN": 2e-20}, "its_range_among_the_hybrids_in_decades": 0.7, "in_HSE06": {"coupling_eV_per_u½Å": 0.0013, "coupling_taken_at": "Hg_Si(-1)", "Sommerfeld_factor_at_300_K": 0.045, "coefficient_at_300_K_cm³_per_s": 1.4e-13, "cross_section_cm²": {"150 K": 6e-23, "450 K": 5.9e-20}, "its_activation_energy_near_300_K_eV": 0.16}}, "hole_capture": {"reaction": "Hg_Si(-2) + h⁺ → Hg_Si(-1)", "centre": "attractive", "energy_released_eV": {"HSE06": 0.62, "DD-r²SCAN": 0.62, "HISS": 0.77, "r²SCAN": 0.49}, "barrier_rests_on_an_extended_curve_in": "HSE06, HISS and r²SCAN", "barrier_on_the_curves_eV": {"HSE06": "0.6 to 1.9, by where the extension begins", "DD-r²SCAN": "not found, as too few points count", "HISS": 0.99, "r²SCAN": "1.1 to over 2.5, by where the extension begins"}, "Marcus's_barrier_eV": {"HSE06": 0.53, "DD-r²SCAN": 0.62, "HISS": 0.6, "r²SCAN": 0.96}, "emitted_light_eV": {"HSE06": 0.52, "DD-r²SCAN": 0.54, "HISS": 0.62, "r²SCAN": 0.44}, "its_width_at_0_K_eV": {"DD-r²SCAN": 0.05, "HISS": 0.11}, "absorbed_light_that_frees_the_carrier_eV": {"HSE06": 0.76, "DD-r²SCAN": 0.75, "HISS": 0.94, "r²SCAN": 0.54}, "doubts_on_the_cross_section": "An attractive centre often captures much faster through its hydrogen-like states.", "direct_multiphonon_cross_section_at_300_K_cm²": {"HISS": 8e-23}, "in_HSE06": {"coupling_eV_per_u½Å": 0.024, "coupling_taken_at": "Hg_Si(-1)", "Sommerfeld_factor_at_300_K": 11.0}}, "agreement_between_methods": {"the_level_lies": {"in the gap's upper half": "HSE06, DD-r²SCAN, HISS and r²SCAN"}, "the_electron's_capture_is": {"inverted": "HSE06, DD-r²SCAN, HISS and r²SCAN"}, "the_hole's_capture_is": {"inverted": "HSE06, DD-r²SCAN, HISS and r²SCAN"}, "range_of_λ_among_the_hybrids_as_percent_of_its_mean": 38}, "atoms_in_HSE06": {"orbital_that_takes_the_carrier": "By Löwdin's projections at x = 0.5 and one k-point, which can make like atoms differ, it has 35% on Ge4 (mostly p) and 6% on Hg1 (mostly p), and 12% on the half of the atoms that is furthest from the defect.", "bonds_and_near_distances_that_change_most_Å_from_-1_to_-2": ["Ge4–Hg1 2.640 → 2.509", "Si3–Ge5 2.407 → 2.384", "Si5–Ge7 2.407 → 2.384", "Si4–Ge6 2.407 → 2.384", "Ge2–Si2 2.389 → 2.366", "Ge3–Si1 2.389 → 2.366"], "columns": "atom | place at x = 0, in Å from the defect's middle | move to x = 1, in Å | moments at x = 0 and 1, in μB", "nearest_atoms": ["Hg1 | 0.00 0.00 0.00 | -0.05 -0.05 -0.05 | 0.14 0.00", "Ge1 | 1.39 1.39 -1.56 | 0.01 0.01 0.06 | 0.03 0.00", "Ge2 | 1.39 -1.56 1.39 | 0.01 0.06 0.01 | 0.03 0.00", "Ge3 | -1.56 1.39 1.39 | 0.06 0.01 0.01 | 0.03 0.00", "Ge4 | -1.52 -1.52 -1.52 | 0.03 0.03 0.03 | 0.27 0.00", "Si1 | -0.09 2.72 2.72 | 0.01 0.02 0.02 | 0.02 0.00", "Si2 | 2.72 -0.09 2.72 | 0.02 0.01 0.02 | 0.02 0.00", "Si3 | -2.83 -0.03 -2.83 | -0.01 -0.06 -0.01 | 0.03 0.00", "Si4 | -0.03 -2.83 -2.83 | -0.06 -0.01 -0.01 | 0.03 0.00", "Si5 | -2.83 -2.83 -0.03 | -0.01 -0.01 -0.06 | 0.03 0.00", "Ge5 | -4.22 -1.43 -4.22 | -0.02 0.00 -0.02 | 0.03 0.00", "Ge6 | -1.43 -4.22 -4.22 | 0.00 -0.02 -0.02 | 0.03 0.00", "Ge7 | -4.22 -4.22 -1.43 | -0.02 -0.02 0.00 | 0.03 0.00"]}, "curves_in_HSE06": {"columns": "x | Q in u½Å | the cell's energy in eV above its own minimum, of Hg_Si(-1) | of Hg_Si(-2). Brackets mark a point that the curve leaves out, as one charge's electrons are changing their state there or before it, and a dash one that wasn't obtained.", "points": ["-4.91 | -10.10 | 2.576 | (3.518)", "-3.54 | -7.29 | 1.388 | (2.281)", "-2.28 | -4.69 | 0.591 | 1.288", "-1.07 | -2.21 | 0.135 | 0.553", "0.00 | 0.00 | 0.000 | 0.138", "0.25 | 0.51 | 0.007 | 0.079", "0.50 | 1.03 | 0.030 | 0.036", "0.75 | 1.54 | 0.068 | 0.009", "1.00 | 2.06 | (0.102) | 0.000", "1.99 | 4.09 | (0.259) | 0.157", "2.90 | 5.97 | – | 0.636", "3.73 | 7.68 | – | 1.443", "4.52 | 9.31 | – | 2.654"]}, "host_crystal": {"primitive_cell_Å": ["2.7734 -2.7734 0.0000", "-2.7734 0.0000 -2.7734", "2.7734 2.7734 0.0000"], "supercell_matrix": [[3, 6, 3], [3, 0, 3], [3, 0, -3]], "nearest_image_Å": 16.6, "means_over_directions_in_HSE06": {"optical_permittivity": 12.37, "static_permittivity": 12.4}, "masses_of_one_band_and_valley_in_HSE06": {"electron": {"density_of_states": 0.33, "harmonic_mean": 0.26}, "hole": {"density_of_states": 0.46, "harmonic_mean": 0.16}}}, "notes_on_the_results": {"notes_with_values_in_HSE06_unless_they_name_another_method": ["In HSE06 and r²SCAN the range of the hole's barrier includes an extension from a point at which two orbitals seem to mix, which tends to be too high.", "In HSE06 the curves leave out one or more points at or between the minima, from where the energy or slope breaks from their trend, so barriers beyond that are less sure.", "In r²SCAN Hg_Si(-1) has a partly filled level, so its values are less sure.", "In r²SCAN the carrier changes its orbital on the defect between the minima. The curves keep to one orbital, so barriers beyond that change are less sure."]}, "run_times": ["HSE06 relaxation and search for lower electronic states in our DFT code, 3 runs (216 atoms): 32 to 62 s each on one H100.", "HSE06 in our DFT code: both charges' relaxations, the points of both curves, and the searches for lower electronic states (216 atoms): 360 s on one H100.", "HSE06 relaxation of the perfect supercell, and band edges in the primitive cell, in our DFT code (216 atoms): 20 s on one H200.", "HSE06 electron–phonon couplings with the band edges in our DFT code (216 atoms): 307 s on one H100.", "DD-r²SCAN in our DFT code: both charges' relaxations, the points of both curves, and the searches for lower electronic states (216 atoms): 602 s on one H100.", "DD-r²SCAN relaxation of the perfect supercell, and band edges in the primitive cell, in our DFT code (216 atoms): 28 s on one H200.", "HISS in our DFT code: both charges' relaxations, the points of both curves, and the searches for lower electronic states (216 atoms): 437 s on one H100.", "HISS relaxation of the perfect supercell, and band edges in the primitive cell, in our DFT code (216 atoms): 24 s on one H200.", "r²SCAN in our DFT code: both charges' relaxations, the points of both curves, and the searches for lower electronic states (216 atoms): 7,002 s on 32 vCPUs (Intel Xeon).", "r²SCAN relaxation of the perfect supercell, and band edges in the primitive cell, in our DFT code (216 atoms): 45 s on 32 vCPUs (AMD EPYC)."]}